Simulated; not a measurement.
{"formula": "Mo2Ni", "space_group": "I4/mmm", "property": "optical response and colour of a metal", "method": {"name": "r²SCAN", "program": "dft", "known_error": "In our tests on 21 metals, its reflectance near 633 nm missed the measured one by 4 percentage points in the median, but by 19 to 28 in copper, TiN and AuAl₂, and in an earlier test by 38 in VN."}, "notes": ["The spectrum is that of independent particles, without local fields or spin–orbit coupling. The free electrons' damping isn't calculated, but taken as 0.1 eV. The transitions between bands are smeared by 0.1 eV, and their lifetimes, which would smooth peaks and dips, are left out.", "A reflectance is a flat surface's at normal incidence, and the colour is that of its mirror reflection in daylight. They and ε are means over polarisations. The film is free-standing and has that mean ε, and the sunlight is AM1.5G. The sphere is far smaller than the wavelength, and a value for a range is a mean over photon energy. The dip is the lowest clear local minimum from 390 to 750 nm, and its place is only rough.", "The lowest plasmon is taken as the first energy at which ε₁ rises through zero with an ε₂ under 2, or under 5 if that zero is sharp. The strongest peak of energy loss can lie far higher. Over 8 eV ε₁ often grazes zero, so the plasmon can be many eV wide, and another zero could have counted. Its energy hasn't been tested against measurement."], "structure": {"cell": {"a": 2.615, "c": 12.16}, "sites": [["Mo", "4e", 0, 0, 0.3451], ["Ni", "2a", 0, 0, 0]], "relaxed_in": "r²SCAN", "starting_structure": "a calculated one from the Alexandria database"}, "values": {"unscreened_plasma_energy_of_free_electrons_eV": 6.64, "least_unscreened_plasma_energy_over_polarisations_eV": 4.85, "polarisation_of_plasmon_and_onset": "across c", "lowest_plasmon_eV": 10.82, "interband_onset_eV": null, "reflectance_percent": {"450 nm": 61, "550 nm": 62, "633 nm": 65, "650 nm": 65}, "permittivity_at_633_nm": {"ε1": -5.7, "ε2": 35}, "dip_in_reflectance": {"wavelength_nm": 470, "reflectance_percent": 61}, "interband_ε2": {"0.5 eV": 66, "0.75 eV": 57, "1 eV": 59, "1.25 eV": 55, "1.5 eV": 43, "2 eV": 34, "3 eV": 31, "5 eV": 13}, "plasmonic_quality_−ε1/ε2_at_633_nm": 0.16, "colour_CIELAB": {"L*": 83, "a*": 1, "b*": 1, "C*": 2}, "sunlight_absorbed_by_an_opaque_piece_percent": 32, "daylight_through_a_10_nm_film_percent": 13, "width_of_hyperbolic_range_eV": 0.0, "absorption_of_a_small_sphere_in_water_um2_per_um3": {"400 to 700 nm": 8.2, "700 to 1350 nm": 2.9}, "mean_interband_ε2_from_800_to_2500_nm": 55}, "ground_state": {"method": "r²SCAN", "program": "dft", "energy_above_hull_meV_per_atom": 105, "magnetic_order": "none"}, "notes_on_the_results": {"notes": ["The free electrons' plasma energy is 6.64 eV (7.4 across c and 4.8 along c). The plasmon is given for light polarised across c, where the crystal conducts best. With the transitions between bands, the lowest plasmon lies at 10.82 eV, where that polarisation's ε₁ rises through zero and ε₂, with the free electrons' part, is 2.0.", "For light polarised across c, the ε₂ of the transitions between bands is already over 1 at 0.3 eV, the lowest energy that is looked at, so no onset is given. A clear window, in which it stays under 1 just above the plasmon, is looked for only where the plasmon lies under 5 eV.", "At 633 nm, depending on the polarisation, it reflects 67% across c and 61% along c, a contrast of 6 points.", "The absorption of a small sphere of it in water has no strong, clear peak between 0.5 and 5 eV, but rises to 35 μm² per μm³ by 5 eV. The sphere's plasmon needs ε₁ near −3.5 and a small ε₂.", "From 2.03 eV to 2.57 eV, ε₁ is negative for one polarisation and positive for another, and that is the widest of several such stretches. But to count as hyperbolic it has to be larger in size than ε₂ in both, and no such range is 0.05 eV wide. Within that stretch it comes nearest at 2.36 eV, where ε is −6.2 + 31i across c and 5.2 + 31i along c."]}, "run_times": {"this_property": ["r²SCAN single point with independent-particle optics (3 atoms, 1,600 k-points, 53 bands, k·p interpolation between the k-points): 63 s on 4 vCPUs (Intel Xeon)."]}}